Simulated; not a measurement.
{"formula": "Sb2O3", "space_group": "Pccn", "property": "point defect", "of": {"defect": "interstitial Li"}, "method": {"name": "r²SCAN supercell at one k-point, searched from several starting structures in PBEsol, corrected for its size, and set against HSE06's band edges", "program": "VASP 6.6.1, with our DFT code for the band edges and the permittivity, and pydefect 0.10.1 for the correction", "known_error": "This sort of defect wasn't checked systematically, but donors' levels deeper than 0.1 eV were 0.4 eV from measured ones on average, and anion vacancies' 0.6 eV; formation energies were 0.5 eV off for Schottky and Frenkel pairs, nearly all in halides, and a like calculation of neutral oxygen vacancies was 0.8 eV off."}, "notes": ["Only its likeliest places were calculated, so a lower one may have been missed. Only the nearest neighbours are listed, so longer bonds may be left out. HSE06 often makes so wide a gap too narrow, by a few tenths of an eV or, in the widest, by over 2 eV, so levels may lie further from one edge or both than is given, and one just inside the true gap may be missed. The edges' error also passes into the formation energies of charged states, and of those with a shallow or localised carrier.", "The remaining notes are on the crystal's structure and ground state.", "The gap in r²SCAN is typically 20 to 30% too narrow, by our tests."], "caution": "Some of these results are doubtful; see the notes after them.", "values": {"host_band_gap_eV": 3.19, "stable_charges": [1, 0], "further_charges_may_be_stable": true, "transition_levels": [{"charges": "+1/0", "above_valence_band_eV": null, "below_conduction_band_eV": null}], "formation_energy_with_fermi_level_at_valence_band_top_eV": {"+1": -0.8, "0": null}, "formation_energy_with_fermi_level_in_mid_gap_eV": 0.8, "growth_for_these_energies": {"favours_the_defect": "most", "chemical_potentials_from_elements_at_0_K_eV": {"Li": -2.35}, "in_equilibrium_with": ["elemental Sb", "solid Li₂Sb₄O₇ (structure by analogy)"]}, "unpaired_electrons": {"+1": 0, "0": 1}}, "structure": {"cell": {"a": 5.029, "b": 12.519, "c": 5.438}, "sites": [["Sb", "8e", 0.0465, 0.1274, 0.1786], ["O", "4c", 0.25, 0.25, 0.5247], ["O", "8e", 0.152, 0.0592, 0.8567]], "relaxed_in": "r²SCAN", "starting_structure": "a measured one from the Crystallography Open Database"}, "ground_state": {"method": "r²SCAN", "program": "our DFT code", "energy_above_hull_meV_per_atom": 0, "magnetic_order": "none"}, "notes_on_the_results": {"notes": ["Charges from +1 to −1 were calculated, in a supercell of 80 atoms whose images lie 10.9 Å apart. There, at one mean-value k-point, away from Γ, VASP relaxed nine defect structures with PBEsol, and then, with r²SCAN, the best at each charge that the defect held. A relaxation stops, often at its first step in the second functional, once it is predicted to gain under 4 meV more in the first or 8 meV in the second, and that gain is counted. One that runs out of steps may have up to 50 meV left. The size correction (after Kumagai and Oba) uses a static permittivity taken as 13 to over 200 by axis. In our DFT code's perturbation theory with r²SCAN a polar vibration is too near zero in frequency to fix the permittivity, and that vibration is taken as real and very soft.", "Aligned by the mean electrostatic potential, HSE06's valence-band top lies 0.38 eV below r²SCAN's, and its conduction-band bottom 0.20 eV above r²SCAN's, whose gap is 2.61 eV with the supercell's settings. These values leave out spin–orbit coupling, which hardly changes the ground state's gap. Unless it is said below, a deep level stays put while those edges move, so its depth changes by that edge's shift.", "It isn't known whether the defect can turn negative.", "At a charge of +1, it has 4 O at 1.94 to 2.07 Å. At a charge of 0 the defect has the localised electron. 46% of its orbital is on one Sb, with 8% on another Sb and 8% on one O nearby. The first Sb's 4 bonds to O, of 1.96 to 2.50 Å, change by between −0.01 and +0.83 Å. The Sb moves 0.61 Å relative to those neighbours. A bond forms between one O and one Sb, which close from 2.78 to 2.20 Å. A bond breaks between one O and one Sb, which part from 2.02 to 2.85 Å.", "From its element at 0 K, whatever else that would form, it costs 2.35 eV less.", "The following capture's numbers are only for information, and aren't settled, since the energy of one of its two charges isn't. At a charge of 0 the defect can capture a hole from the valence-band top, which frees 2.69 eV. The atoms then move, by 10.1 amu^½ Å in mass-weighted distance, and give 1.81 eV to phonons, so the emission peaks at 0.88 eV. Of that relaxation, 0.34 eV is the correction for the cell's size, mostly for the ions' polarisation beyond it. The motion and its forces are only those within the cell. By the forces that set off that motion, the phonons' mean energy is 29 meV, and so the Huang–Rhys factor is 63. That makes the band 0.54 eV wide at half its height in the cold, and 0.76 eV at 300 K. The two states' parabolas cross 0.11 eV up, which is the classical barrier to capture without light. Any error in HSE06's gap passes into these energies.", "These further numbers aren't settled. A state at a charge of −1 isn't counted, since this method can't put a further, loosely held electron on the same footing as the trapped first one. If it is counted, then by r²SCAN's own states, at +1 and −1, without the trapped one, (+1/−1) lies 0.01 eV below the conduction-band bottom.", "At a charge of 0 the electron is loosely trapped. In our tests such ones came out up to 1.1 eV deeper than in HSE06, so that charge's energy and levels aren't settled.", "These numbers aren't settled, and are only for information. With the Fermi level at the valence-band top, the formation energy came out at 1.89 eV at a charge of 0. A localised carrier's energy is from an orbital of the distorted cell without it, and moves with its band edge from r²SCAN to HSE06. Counted from the valence-band top, the runs put the level (+1/0) at 2.69 eV.", "O₂ is taken as no richer than at 1000 K and 1 bar, and all else is at 0 K. With the Fermi level less than 0.80 eV above the valence-band top its energy is below zero, so it would form until it had pushed the Fermi level back.", "Another form of this crystal is 2 meV per atom lower, so this one may be unstable to a distortion that this supercell can't hold.", "The remaining notes are on the crystal's structure and ground state.", "The crystal's relaxation moved far from the starting structure."]}, "run_times": {"this_property": ["Our DFT code, r²SCAN single point, 2 runs (20 atoms): 8 s (36 k-points) and 15 s (120 k-points) on 4 vCPUs (AMD EPYC).", "Our DFT code, HSE06 single point (20 atoms, 36 k-points): 53 s on 16 vCPUs (AMD EPYC).", "Our DFT code, r²SCAN single point with band energies (20 atoms, 64 k-points, bands at 4 k-points): 12 s on 4 vCPUs (AMD EPYC).", "Our DFT code, r²SCAN DFPT Γ-point phonons, permittivity and Born charges with their ground state (20 atoms, 48 k-points, further k-points of its own for the field's response): 69 s on 16 vCPUs (AMD EPYC).", "Our DFT code, r²SCAN DFPT Γ-point phonons with their ground state (20 atoms, 160 k-points): 1.7 min on 16 vCPUs (AMD EPYC).", "pydefect, finite-size charge corrections, 15 runs: 3 to 6 s each on 4 vCPUs, summing to 60 s.", "Its runs, timed or not, include those on the perfect crystal, and any on an element, but not those behind its hull of competing phases."]}}